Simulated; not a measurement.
{"formula": "C14H12O10Pb2S2", "space_group": "P2_1/c", "property": "spin–orbit splittings at the band edges", "method": {"name": "r²SCAN with spin–orbit coupling", "program": "dft", "known_error": "In our tests on 11 semiconductors with no atom heavier than tellurium, r²SCAN's split-off energies were typically 5% under the measured ones (in Carrier and Wei, arXiv:cond-mat/0403409), while its gaps are usually too narrow, and its spin splittings have had only one test against measurement (Sakano et al., arXiv:1205.3005)."}, "notes": ["The bands, and so the gap, were made self-consistent with spin–orbit coupling, with no atom moved.", "The crystal has an inversion, which with time reversal keeps every level twofold, so no band's spins are split.", "Coordinates of k are in the reciprocal axes of the conventional cell.", "The remaining notes are on the crystal's structure and ground state.", "The gap in r²SCAN+rVV10 is typically 20 to 30% too narrow, by our tests."], "values": {"r²SCAN_gap_without_the_coupling_eV": 3.14, "r²SCAN_gap_with_the_coupling_eV": 3.13, "valence_top_at": "zone-boundary point k = (0, 0.5, 0)", "conduction_bottom_at": "near k = (0.23, 0, −0.39)", "valence_spin_splitting_meV": 0, "valence_spin_splitting_coefficient_α_eV_Å": 0, "conduction_spin_splitting_meV": 0, "conduction_spin_splitting_coefficient_α_eV_Å": 0}, "structure": {"cell": {"a": 10.34, "b": 12.597, "c": 6.642, "beta": 95.81}, "sites": [["Pb", "4e", 0.0323, 0.1386, 0.3489], ["H", "4e", 0.2468, 0.6436, 0.5803], ["H", "4e", 0.3234, 0.7298, 0.7665], ["H", "4e", 0.2964, 0.1926, 0.2122], ["H", "4e", 0.3436, 0.5884, 0.7889], ["H", "4e", 0.3355, 0.5393, 0.1499], ["H", "4e", 0.502, 0.6659, 0.0597], ["C", "4e", 0.1576, 0.6464, 0.8516], ["C", "4e", 0.2768, 0.6527, 0.7419], ["C", "4e", 0.3463, 0.0784, 0.9964], ["C", "4e", 0.3682, 0.1359, 0.1724], ["C", "4e", 0.4232, 0.5514, 0.251], ["C", "4e", 0.4411, 0.0066, 0.9345], ["C", "4e", 0.484, 0.1216, 0.2997], ["O", "4e", 0.0982, 0.7311, 0.8904], ["O", "4e", 0.1187, 0.5576, 0.9107], ["O", "4e", 0.1164, 0.1639, 0.966], ["O", "4e", 0.1374, 0.5191, 0.356], ["O", "4e", 0.2125, 0.1279, 0.6548], ["S", "4e", 0.1912, 0.0882, 0.8561]], "relaxed_in": "r²SCAN+rVV10", "starting_structure": "a measured one from the Crystallography Open Database"}, "ground_state": {"method": "r²SCAN+rVV10", "program": "dft", "energy_above_hull_meV_per_atom": 176, "magnetic_order": "none"}, "notes_on_the_results": {"notes": ["Without the coupling, neither edge is a threefold level that lies clear of the other bands, so no split-off energy is given."]}, "run_times": {"this_property": ["r²SCAN single point, 2 runs (80 atoms): 12 s (12 k-points) and 22 s (48 k-points) on 16 vCPUs (AMD EPYC).", "r²SCAN single point with band energies, 2 runs (80 atoms, 12 k-points): 23 s (bands at 49 k-points) and 49 s (bands at 48 k-points) on 16 vCPUs.", "r²SCAN+SOC single point with band energies (80 atoms, 12 k-points, with a search for the band edges over many further k-points): 56 s on 16 vCPUs (AMD EPYC).", "Together these used 43 vCPU-minutes."]}}